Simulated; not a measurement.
{"material": "amorphous SiO₂/largely crystalline HfO₂ with an oxide layer of 50% La and 50% Mg", "family": "dipole layers between amorphous silica and largely crystalline hafnia", "design": {"dopant": "La", "codopant": "Mg", "share": 50}, "added_cations_1e14_per_cm2": {"La": 3.63, "Mg": 3.63}, "method": "Learned potentials made this structure. NEP89 quenched the two films, and PET-MAD relaxed them, and then, with every mass set to 25 u, melted the middle of the stack at 5000 K, held it at 3200 K for 4.5 ps, cooled it to 1400 K in 9 ps and then to 100 K, and relaxed it. r²SCAN at 500 eV (PAW, Γ point, dipole correction) then relaxed it for up to 12 steps, towards 0.12 eV/Å. Atoms tagged 0 stayed where the potentials put them, and those tagged 2 moved as one body. The undoped stacks' and crystalline oxides' values were calculated beforehand in the DFT code, with the same PAW files. A threshold shift is the vacuum step of a blank, which is the same stack with a layer of HfO₂, less this stack's.", "check_against_measurements": "This method missed its check: for six elements, differences between mean shifts were 0.32 V off, where 0.25 was allowed and predicting no change gives 0.44. That supports a large change's direction, and not its size. The other quantities are unchecked.", "limits": "There is no silicon channel, gate metal or fixed charge, and the layer was put at the interface by hand. The potentials have no explicit long-range electrostatics. PET-MAD's energies favour large dipoles more than r²SCAN's do, so it probably exaggerates differences between layers. The slab's free faces can set its gap. The melt's height is fixed by an assumed volume for each oxide, which the added thickness mostly repeats.", "note": "This is one small glass. Its step scatters from glass to glass by 0.6 to 1.2 V, depending on the layer, so only the mean of many is a prediction. A state's shares are as the DFT code divides it among the atoms, and another division would give other shares.", "zero_of_the_shifts": "The blank only adds HfO₂ to HfO₂, which should shift nothing, yet its vacuum step lies 0.26 ± 0.05 V from that of the stack with no layer, for an unknown cause. So the zero of these shifts is unsure by about that much, and those from the blank were mostly more negative than the measured ones.", "threshold_shift_of_all_cells_V": {"mean": -0.512, "standard_error": 0.077, "cells": 128, "mean_from_the_stack_with_no_layer": -0.247}, "r2SCAN": {"vacuum_step_hafnia_less_silica_eV": -1.377, "slab_gap_eV": 3.85, "highest_filled_state_shares": {"O": 0.95, "Si": 0.0, "Hf": 0.05, "La": 0.0, "Mg": 0.0}, "lowest_empty_state_shares": {"O": 0.49, "Si": 0.0, "Hf": 0.45, "La": 0.06, "Mg": 0.0}, "threshold_shift_V": 0.286, "largest_force_left_eV_per_angstrom": 0.115, "dopants": {"La": {"effective_coordination_number": 5.56, "oxygen_bond_angstrom": 2.45, "share_of_its_oxygens_on_Si": 0.3, "share_of_its_oxygens_on_Hf": 0.8}, "Mg": {"effective_coordination_number": 4.4, "oxygen_bond_angstrom": 2.025, "share_of_its_oxygens_on_Si": 0.6, "share_of_its_oxygens_on_Hf": 0.8}}, "Si_O_Si_bridges": 41, "oxygens_on_one_Si": 14, "O_O_bonds": 0}, "structure_from_the_learned_potentials": {"cell_angstrom": [10.5, 10.5, 29.0], "elements": "O O O Si O O Si Si O O O O O O Si O O Si Si O O O Si O O Si Si Si Si O O O Si Si O O O O O O O O O Si O Si O O O O O O Si Si Si O Si O Si O Si O O Si O Si Si O O O O O O O Hf Hf O O O Hf O O O Hf O Hf Hf O O O O Hf O Hf O O Hf O Hf O Hf O O Hf O Hf O O O O O O Hf O O O O Hf Hf Hf O O O O O Hf O Hf O O O Hf Hf Hf O O Hf O Hf O O O O O La O O Mg Mg O O O O Mg O O O La La La O Mg", "tags": "010101000100110001111001111100000010100001110011001100111000000011110011212111122111122221111111211112222122122221112211222111121211211221221121111111111111111111", "positions_angstrom": [[1.491, 1.993, 8.98], [3.548, 2.646, 10.667], [9.067, 2.102, 5.475], [7.189, 2.95, 11.168], [9.126, 8.83, 7.632], [3.823, 9.613, 13.084], [10.117, 4.784, 8.356], [3.852, 3.66, 6.644], [1.049, 8.034, 7.699], [7.898, 7.676, 11.071], [8.272, 7.332, 5.632], [5.706, 0.946, 8.202], [7.37, 2.236, 9.761], [0.169, 10.204, 9.078], [5.2, 6.271, 7.258], [8.322, 10.027, 5.437], [3.523, 3.583, 8.204], [0.966, 0.751, 10.008], [2.28, 0.858, 17.238], [1.825, 4.466, 10.403], [9.978, 5.675, 15.371], [2.605, 4.09, 5.731], [10.39, 8.672, 8.635], [5.065, 7.193, 12.753], [10.299, 6.1, 11.77], [9.961, 2.188, 12.455], [6.789, 8.918, 10.891], [0.347, 4.704, 11.139], [1.323, 4.971, 6.106], [8.034, 4.657, 5.828], [4.728, 7.453, 6.252], [4.507, 6.543, 8.706], [7.152, 0.854, 8.953], [3.943, 8.838, 6.548], [3.015, 7.729, 10.628], [4.949, 4.838, 6.554], [9.85, 4.495, 9.894], [9.481, 3.463, 7.652], [6.614, 1.457, 5.756], [8.233, 0.871, 7.734], [0.058, 4.29, 5.366], [7.394, 10.149, 10.02], [2.048, 10.403, 10.826], [4.052, 7.96, 9.414], [1.112, 4.947, 7.734], [1.286, 8.006, 6.086], [10.445, 1.351, 11.164], [5.469, 8.474, 10.09], [4.82, 10.1, 6.121], [6.773, 6.34, 7.519], [8.322, 2.415, 12.248], [10.208, 7.705, 9.873], [9.26, 3.594, 6.035], [5.319, 1.043, 6.611], [4.317, 3.071, 12.037], [3.751, 2.476, 13.412], [5.161, 8.73, 13.36], [9.29, 6.03, 7.717], [9.034, 8.709, 6.008], [0.013, 8.662, 5.358], [8.076, 6.075, 6.635], [2.578, 8.879, 5.698], [1.52, 6.485, 5.609], [8.101, 0.973, 6.111], [6.43, 9.373, 12.444], [2.568, 3.198, 9.488], [9.561, 7.514, 11.332], [5.837, 2.435, 11.923], [3.565, 8.89, 8.127], [4.25, 2.17, 6.215], [5.489, 8.729, 14.932], [9.901, 1.687, 14.002], [6.992, 5.458, 22.935], [1.574, 7.273, 17.163], [4.28, 5.696, 23.035], [4.75, 9.492, 19.226], [7.849, 7.566, 15.895], [0.058, 8.331, 15.155], [6.071, 5.651, 16.394], [4.396, 1.793, 23.075], [8.304, 0.344, 23.077], [3.53, 0.359, 18.228], [8.31, 5.342, 17.948], [9.642, 6.047, 19.215], [0.576, 5.053, 18.203], [7.061, 7.386, 22.249], [1.497, 3.652, 21.466], [5.358, 7.408, 23.468], [0.077, 3.576, 23.054], [6.543, 4.442, 14.054], [6.183, 8.958, 17.721], [0.661, 8.777, 18.217], [8.293, 3.532, 15.798], [1.85, 9.109, 12.373], [8.559, 1.35, 20.659], [5.804, 2.688, 16.931], [9.654, 9.166, 22.87], [0.085, 5.166, 20.999], [6.457, 5.666, 12.543], [9.532, 10.216, 17.941], [7.411, 3.577, 17.754], [8.12, 8.144, 23.642], [8.407, 6.269, 21.104], [9.27, 5.195, 22.629], [5.787, 2.042, 21.642], [5.139, 7.404, 16.516], [2.81, 2.202, 21.993], [4.99, 5.483, 21.22], [1.014, 10.222, 19.627], [2.425, 5.108, 22.472], [3.074, 0.085, 23.234], [8.579, 9.099, 21.16], [6.482, 3.964, 21.487], [1.886, 4.726, 15.164], [3.464, 9.631, 20.86], [2.57, 4.366, 19.911], [10.353, 6.855, 23.115], [4.269, 9.022, 22.704], [7.957, 5.599, 15.354], [8.068, 9.079, 17.07], [4.727, 3.743, 23.55], [5.588, 0.103, 23.195], [8.115, 3.383, 22.533], [9.049, 2.557, 18.117], [1.4, 10.088, 16.75], [1.37, 6.754, 15.156], [5.956, 0.429, 19.68], [9.481, 1.888, 22.412], [1.19, 7.209, 19.702], [0.302, 0.438, 23.022], [4.064, 7.521, 18.36], [10.006, 1.196, 19.169], [6.924, 0.203, 21.569], [2.498, 5.885, 18.443], [10.058, 8.633, 12.376], [2.973, 7.436, 22.93], [1.783, 0.306, 21.501], [8.421, 10.251, 15.413], [1.389, 6.913, 21.723], [5.894, 8.857, 21.302], [0.504, 1.949, 20.876], [6.458, 3.704, 19.525], [0.931, 8.882, 21.838], [9.376, 7.813, 18.302], [7.517, 1.808, 14.571], [1.454, 10.43, 13.708], [4.431, 4.712, 12.196], [3.101, 0.814, 14.148], [3.341, 6.383, 12.035], [0.199, 3.635, 12.341], [2.037, 7.242, 13.241], [3.573, 4.482, 17.543], [7.192, 4.546, 11.083], [0.107, 10.288, 15.095], [3.58, 6.695, 15.571], [2.877, 1.645, 15.958], [1.282, 1.904, 18.031], [4.157, 4.252, 15.324], [4.314, 2.748, 18.831], [0.281, 3.64, 16.3], [7.939, 6.569, 13.527], [8.89, 8.216, 14.18]]}, "structure_after_r2SCAN": {"cell_angstrom": [10.5, 10.5, 29.0], "elements": "O O O Si O O Si Si O O O O O O Si O O Si Si O O O Si O O Si Si Si Si O O O Si Si O O O O O O O O O Si O Si O O O O O O Si Si Si O Si O Si O Si O O Si O Si Si O O O O O O O Hf Hf O O O Hf O O O Hf O Hf Hf O O O O Hf O Hf O O Hf O Hf O Hf O O Hf O Hf O O O O O O Hf O O O O Hf Hf Hf O O O O O Hf O Hf O O O Hf Hf Hf O O Hf O Hf O O O O O La O O Mg Mg O O O O Mg O O O La La La O Mg", "tags": "010101000100110001111001111100000010100001110011001100111000000011110011212111122111122221111111211112222122122221112211222111121211211221221121111111111111111111", "positions_angstrom": [[1.491, 1.993, 8.98], [3.679, 2.579, 10.543], [9.067, 2.102, 5.475], [7.331, 2.944, 11.147], [9.126, 8.83, 7.632], [3.974, 9.626, 12.922], [10.117, 4.784, 8.356], [3.852, 3.66, 6.644], [1.049, 8.034, 7.699], [7.907, 7.628, 10.929], [8.272, 7.332, 5.632], [5.706, 0.946, 8.202], [7.444, 2.214, 9.744], [0.169, 10.204, 9.064], [5.2, 6.271, 7.258], [8.322, 10.027, 5.437], [3.523, 3.583, 8.204], [1.009, 0.735, 9.964], [2.72, 0.852, 16.898], [1.919, 4.407, 10.384], [10.268, 5.668, 14.944], [2.605, 4.09, 5.731], [10.39, 8.672, 8.635], [5.223, 7.251, 12.595], [10.506, 6.1, 11.711], [10.084, 2.164, 12.447], [6.849, 8.915, 10.796], [0.462, 4.674, 11.111], [1.323, 4.971, 6.106], [8.034, 4.657, 5.828], [4.728, 7.453, 6.252], [4.507, 6.543, 8.706], [7.152, 0.854, 8.953], [3.943, 8.838, 6.548], [3.074, 7.741, 10.616], [4.949, 4.838, 6.554], [9.928, 4.471, 9.898], [9.481, 3.463, 7.652], [6.614, 1.457, 5.756], [8.233, 0.871, 7.734], [0.058, 4.29, 5.366], [7.471, 10.132, 9.953], [2.159, 10.395, 10.685], [4.087, 7.975, 9.387], [1.112, 4.947, 7.734], [1.286, 8.006, 6.086], [10.549, 1.316, 11.163], [5.51, 8.504, 10.013], [4.82, 10.1, 6.121], [6.773, 6.34, 7.519], [8.452, 2.398, 12.227], [10.209, 7.711, 9.879], [9.26, 3.594, 6.035], [5.319, 1.043, 6.611], [4.449, 3.107, 11.868], [3.801, 2.545, 13.209], [5.309, 8.763, 13.256], [9.29, 6.03, 7.717], [9.034, 8.709, 6.008], [0.013, 8.662, 5.358], [8.076, 6.075, 6.635], [2.578, 8.879, 5.698], [1.52, 6.485, 5.609], [8.101, 0.973, 6.111], [6.569, 9.41, 12.34], [2.608, 3.151, 9.469], [9.593, 7.444, 11.358], [5.966, 2.457, 11.888], [3.565, 8.89, 8.127], [4.25, 2.17, 6.215], [5.68, 8.785, 14.809], [10.137, 1.64, 13.971], [7.438, 5.444, 22.508], [2.135, 7.311, 16.77], [4.725, 5.681, 22.607], [5.213, 9.418, 18.86], [7.898, 7.444, 15.577], [0.034, 8.362, 15.383], [6.629, 5.342, 16.329], [4.842, 1.778, 22.647], [8.749, 0.329, 22.649], [3.938, 0.326, 17.906], [8.917, 5.28, 17.546], [10.164, 6.004, 18.827], [1.091, 5.058, 17.742], [7.507, 7.371, 21.821], [1.943, 3.637, 21.038], [5.804, 7.394, 23.04], [0.523, 3.561, 22.627], [6.744, 4.674, 13.757], [6.748, 8.852, 17.537], [1.112, 8.767, 17.767], [8.622, 3.537, 15.36], [2.004, 9.094, 12.207], [8.98, 1.336, 20.236], [6.36, 2.438, 16.439], [10.1, 9.151, 22.442], [0.531, 5.128, 20.578], [6.678, 5.832, 12.222], [9.982, 10.266, 17.409], [7.744, 3.664, 17.307], [8.566, 8.129, 23.214], [8.852, 6.254, 20.676], [9.716, 5.181, 22.201], [6.233, 2.028, 21.214], [5.744, 7.249, 16.297], [3.256, 2.188, 21.565], [5.436, 5.468, 20.792], [1.409, 10.198, 19.198], [2.871, 5.094, 22.044], [3.52, 0.07, 22.806], [9.025, 9.085, 20.732], [6.927, 3.95, 21.059], [2.223, 4.828, 15.053], [3.888, 9.585, 20.454], [3.004, 4.327, 19.504], [10.799, 6.841, 22.687], [4.715, 9.008, 22.277], [8.268, 5.534, 14.94], [8.586, 8.9, 16.768], [5.173, 3.728, 23.122], [6.033, 0.089, 22.767], [8.56, 3.368, 22.106], [9.423, 2.571, 17.692], [1.893, 10.082, 16.349], [1.493, 6.707, 14.963], [6.32, 0.45, 19.286], [9.927, 1.873, 21.984], [1.676, 7.163, 19.272], [0.748, 0.423, 22.594], [4.583, 7.428, 18.042], [10.406, 1.204, 18.724], [7.369, 0.188, 21.141], [3.017, 5.788, 17.997], [10.155, 8.609, 12.333], [3.419, 7.421, 22.503], [2.229, 0.292, 21.074], [8.575, 10.109, 15.074], [1.835, 6.898, 21.295], [6.34, 8.842, 20.874], [0.936, 1.938, 20.437], [6.87, 3.669, 19.108], [1.377, 8.867, 21.41], [9.835, 7.802, 18.02], [7.583, 1.616, 14.549], [1.596, 10.385, 13.552], [4.613, 4.744, 11.956], [3.263, 0.817, 13.892], [3.504, 6.379, 11.993], [0.299, 3.625, 12.331], [2.203, 7.276, 13.17], [4.154, 4.324, 17.281], [7.37, 4.525, 10.929], [0.292, 10.325, 14.984], [4.287, 6.457, 15.329], [3.358, 1.676, 15.673], [1.663, 1.886, 17.634], [4.542, 4.168, 15.043], [4.779, 2.585, 18.578], [0.552, 3.56, 15.944], [8.307, 6.637, 13.133], [9.008, 8.346, 13.993]]}, "run_times": ["melt and quench of 2 cells with the learned potential PET-MAD, 64 runs (162 atoms): 2,331 to 4,431 s each on 4 vCPUs (AMD EPYC, Intel Xeon).", "r²SCAN relaxation, 128 runs (162 atoms): 132 to 919 s each on 16 vCPUs (AMD EPYC, Intel Xeon).", "HSE06 single point, 4 runs (162 atoms): 407 to 680 s each on 16 vCPUs (AMD EPYC, Intel Xeon)."]}